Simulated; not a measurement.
{"formula": "Ba(OH)Br·2H2O", "space_group": "P4/nmm", "property": "large polarons", "method": {"name": "r²SCAN+rVV10, by Fröhlich's model and Feynman's solution of it, from the band masses, the Born charges and the vibrations at Γ, with the response to a field in r²SCAN", "program": "dft", "known_error": "In our tests on six simple semiconductors and halides, the electrons' coupling lay within 20% of the value that follows from measurements in five (listed by Devreese, arXiv:cond-mat/0004497) and was half of it in CuCl (whose measured phonon we took from memory), and holes, edges of d or f bands and compounds of Pb, Bi or Po weren't tested."}, "notes": ["Spin–orbit coupling is left out. Where an edge is made of the levels of Br, other than s levels, it can change that carrier's mass severalfold, and the other values change with the mass.", "Masses are in electron masses, at the polar phonons' energy from each band edge, and α is the Fröhlich coupling. The model leaves out short-range forces, which can trap a carrier whatever its α.", "Here k is in the reciprocal vectors of the cell that is given.", "The remaining notes are on the crystal's structure and ground state.", "The gap in r²SCAN+rVV10 is typically 20 to 30% too narrow, by our tests."], "values": {"electron_frohlich_coupling": 3.34, "electron_polaron_binding_meV": 151, "electron_polaron_mass_m_e": 1.6, "hole_frohlich_coupling": null, "hole_polaron_binding_meV": null, "hole_polaron_mass_m_e": null, "mean_longitudinal_polar_phonon_meV": 44}, "structure": {"origin_choice": 2, "cell": {"a": 4.551, "c": 11.561}, "sites": [["Ba", "2c", 0.25, 0.25, 0.1933], ["O", "2c", 0.25, 0.25, 0.5614], ["O", "4f", 0.75, 0.25, 0.331], ["H", "2c", 0.25, 0.25, 0.4783], ["H", "8i", 0.25, 0.5707, 0.6178], ["Br", "2c", 0.25, 0.25, 0.9015]], "relaxed_in": "r²SCAN+rVV10", "starting_structure": "a measured one, of the deuterated compound, from the Crystallography Open Database"}, "ground_state": {"method": "r²SCAN+rVV10", "program": "dft", "energy_above_hull_meV_per_atom": 0, "magnetic_order": "none"}, "notes_on_the_results": {"notes": ["ε∞ is 2.89 and ε₀ is 6.81, and 1/ε∞ − 1/ε₀, as a mean over directions, is 0.197. The longitudinal polar modes that screen most lie between 16 and 348 meV. One mean stands for them only roughly.", "Electrons, at Γ: the conductivity mass is 0.66, and α uses ⟨√m⟩² = 0.74. Summed over the polar modes, α is 3.34, and with a mean phonon of 43 meV the length √(ħ/2mω) is 10.9 Å. The polaron is bound by 151 meV, and its mass is 1.6. With the band's anisotropy, the coupling adds to the polaron's mass, to first order, as α = 4.00 would in a round band. By direction and band, the masses run from about 0.46 to 4.3 or more, so one mass stands for them only roughly. The band is no ellipsoid, and by a rough estimate its warping could change the polaron's mass by a tenth to a fifth.", "Holes, at a point near k = (0.12, 0.08, 0.5): the conductivity mass is 4.5, and α uses ⟨√m⟩² = 3.5. Summed over the polar modes, α is 7.32, and with a mean phonon of 45 meV the length √(ħ/2mω) is 4.9 Å. The polaron is bound by 383 meV, and its mass is 90. The polaron's binding and mass are unsure, since so strongly coupled a carrier may well trap itself and hop, which a large polaron's model doesn't describe. None of these numbers for the holes counts as a value, since in r²SCAN+rVV10 another valley at Γ, or a flat stretch of the band, lies within 0.05 eV of their edge, and the model leaves that out.", "Each band within 0.12 eV of an edge is calculated out to 0.4 Å⁻¹ from it, and interpolated smoothly between the calculated directions. The conductivity mass is from the carriers' mean squared speed in those bands, by Boltzmann's weights. Their kT is set to two fifths of the phonons' energy, so that a parabolic band's current would be carried at that energy.", "For the coupling and the range of masses, a band is taken as a parabola in each direction, which understates α and the polaron's mass where it flattens further out. Where it doesn't reach the phonons' energy, the parabola is fitted where it comes nearest to that, and is rough. In the coupling, a split-off band counts by its Boltzmann factor at 300 K, or is left out if it's over 0.04 eV away and flat in some direction. A polaron's mass is the conductivity mass times the factor that Feynman's whole solution gives for the ellipsoid that best fits its band."]}, "run_times": {"this_property": ["r²SCAN+rVV10 finite-difference Γ-point phonons with their ground state (20 atoms, 36 k-points): 35 s on 16 vCPUs (AMD EPYC).", "r²SCAN DFPT permittivity and Born charges with their ground state (20 atoms, 36 k-points, further k-points of its own for the field's response): 12 s on 16 vCPUs (AMD EPYC).", "r²SCAN+rVV10 single point with band energies, 2 runs (20 atoms, 36 k-points): 7 s (bands at 49 k-points) and 8 s (bands at 197 k-points) on 16 vCPUs (AMD EPYC).", "r²SCAN+rVV10 single point with band energies, 3 runs (20 atoms, 36 k-points): from 6 s to 7 s (both of those: bands at 3 k-points) on 4 vCPUs (AMD EPYC), summing to 20 s.", "Together these used 18 vCPU-minutes."]}}